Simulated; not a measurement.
{"formula": "Ga3AlO6", "space_group": "R-3", "property": "large polarons", "method": {"name": "r²SCAN, by Fröhlich's model and Feynman's solution of it, from the band masses, the Born charges and the vibrations at Γ", "program": "dft", "known_error": "In our tests on six simple semiconductors and halides, the electrons' coupling lay within 20% of the value that follows from measurements in five (listed by Devreese, arXiv:cond-mat/0004497) and was half of it in CuCl (whose measured phonon we took from memory), and holes, edges of d or f bands and compounds of Pb, Bi or Po weren't tested."}, "notes": ["Masses are in electron masses, at the polar phonons' energy from each band edge, and α is the Fröhlich coupling. The model leaves out short-range forces, which can trap a carrier whatever its α.", "Here k is in the reciprocal vectors of the cell that is given.", "The remaining notes are on the crystal's structure and ground state.", "The gap in r²SCAN is typically 20 to 30% too narrow, by our tests."], "structure": {"cell": {"a": 4.929, "c": 26.675}, "sites": [["Ga", "6c", 0, 0, 0.0737], ["Ga", "6c", 0, 0, 0.1784], ["Ga", "6c", 0, 0, 0.3213], ["Al", "6c", 0, 0, 0.4258], ["O", "18f", 0.001, 0.2994, 0.3759], ["O", "18f", 0.0109, 0.6955, 0.1246]], "relaxed_in": "r²SCAN", "starting_structure": "an ordered model of a disordered alloy, made by putting other elements into a structure from the Materials Project or the Crystallography Open Database and relaxing it with the learned potential PET-OMat"}, "values": {"electron_frohlich_coupling": 1.32, "electron_polaron_binding_meV": 114, "electron_polaron_mass_m_e": 0.39, "hole_frohlich_coupling": null, "hole_polaron_binding_meV": null, "hole_polaron_mass_m_e": null, "mean_longitudinal_polar_phonon_meV": 85}, "ground_state": {"method": "r²SCAN", "program": "dft", "energy_above_hull_meV_per_atom": 21, "magnetic_order": "none"}, "notes_on_the_results": {"notes": ["ε∞ is 3.75 and ε₀ is 13.1, and 1/ε∞ − 1/ε₀, as a mean over directions, is 0.189. The longitudinal polar modes that screen most lie between 53 and 94 meV.", "Electrons, at Γ: the conductivity mass is 0.30, and α uses ⟨√m⟩² = 0.30. Summed over the polar modes, α is 1.32, and with a mean phonon of 85 meV the length √(ħ/2mω) is 12.3 Å. The polaron is bound by 114 meV, and its mass is 0.39.", "Holes, at a point near k = (0.15, 0.15, 0): the conductivity mass is 2.7, and α uses ⟨√m⟩² = 2.6. Summed over the polar modes, α is 3.90, and with a mean phonon of 85 meV the length √(ħ/2mω) is 4.2 Å. The polaron is bound by 349 meV, and its mass is 8.5. With the band's anisotropy, the coupling adds to the polaron's mass, to first order, as α = 4.94 would in a round band. By direction and band, the masses run from about 0.98 to 8.7 or more, so one mass stands for them only roughly. So heavy a carrier, with so short a length, may really be a small polaron, which this model doesn't describe. The band is no ellipsoid, and by a rough estimate its warping could change the polaron's mass by over a fifth. None of these numbers for the holes counts as a value, since in some directions their band turns back short of the energy at which its mass is fitted, so that the fitted masses jump from one direction to the next.", "Each band within 0.12 eV of an edge is calculated out to 0.4 Å⁻¹ from it, and interpolated smoothly between the calculated directions. The conductivity mass is from the carriers' mean squared speed in those bands, by Boltzmann's weights. Their kT is set to two fifths of the phonons' energy, so that a parabolic band's current would be carried at that energy.", "For the coupling and the range of masses, a band is taken as a parabola in each direction, which understates α and the polaron's mass where it flattens further out. Where it doesn't reach the phonons' energy, the parabola is fitted where it comes nearest to that, and is rough. In the coupling, a split-off band counts by its Boltzmann factor at 300 K, or is left out if it's over 0.04 eV away and flat in some direction. A polaron's mass is the conductivity mass times the factor that Feynman's whole solution gives for the ellipsoid that best fits its band."]}, "run_times": {"this_property": ["r²SCAN DFPT Γ-point phonons, permittivity and Born charges with their ground state (20 atoms, 50 k-points, 50-point k-mesh for the density and further k-points of its own for the field's response): 22 s on 16 vCPUs (AMD EPYC).", "r²SCAN single point with band energies, 2 runs (20 atoms, 50 k-points): 8 s (bands at 77 k-points) and 20 s (bands at 393 k-points) on 16 vCPUs (AMD EPYC).", "r²SCAN single point with band energies, 4 runs (20 atoms, 50 k-points): from 7 s (bands at 1 k-point) to 12 s (bands at 37 k-points) on 4 vCPUs (AMD EPYC), summing to 39 s.", "Together these used 16 vCPU-minutes."]}}